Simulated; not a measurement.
{"formula": "Zr2Cu3AuAl2", "space_group": "P3m1", "property": "optical response and colour of a metal", "method": {"name": "r²SCAN", "program": "dft", "known_error": "In our tests on 21 metals, its reflectance near 633 nm missed the measured one by 4 percentage points in the median, but by 19 to 28 in copper, TiN and AuAl₂, and in an earlier test by 38 in VN."}, "notes": ["The spectrum is that of independent particles, without local fields or spin–orbit coupling. The free electrons' damping isn't calculated, but taken as 0.1 eV. The transitions between bands are smeared by 0.1 eV, and their lifetimes, which would smooth peaks and dips, are left out.", "A reflectance is a flat surface's at normal incidence, and the colour is that of its mirror reflection in daylight. They and ε are means over polarisations. The film is free-standing and has that mean ε, and the sunlight is AM1.5G. The sphere is far smaller than the wavelength, and a value for a range is a mean over photon energy. The dip is the lowest clear local minimum from 390 to 750 nm, and its place is only rough.", "r²SCAN puts the filled d bands of Cu too high, so any transitions from them begin too low, in a true metal by some tenths of an eV.", "The lowest plasmon is taken as the first energy at which ε₁ rises through zero with an ε₂ under 2, or under 5 if that zero is sharp. The strongest peak of energy loss can lie far higher. Over 8 eV ε₁ often grazes zero, so the plasmon can be many eV wide, and another zero could have counted. Its energy hasn't been tested against measurement."], "values": {"unscreened_plasma_energy_of_free_electrons_eV": 3.34, "least_unscreened_plasma_energy_over_polarisations_eV": 3.07, "polarisation_of_plasmon_and_onset": "across c", "lowest_plasmon_eV": 14.41, "interband_onset_eV": null, "reflectance_percent": {"450 nm": 51, "550 nm": 50, "633 nm": 50, "650 nm": 49}, "permittivity_at_633_nm": {"ε1": 11, "ε2": 21}, "dip_in_reflectance": {"wavelength_nm": 400, "reflectance_percent": 44}, "interband_ε2": {"0.5 eV": 24, "0.75 eV": 24, "1 eV": 17, "1.25 eV": 19, "1.5 eV": 21, "2 eV": 22, "3 eV": 14, "5 eV": 11}, "colour_CIELAB": {"L*": 76, "a*": 0, "b*": 0, "C*": 1}, "sunlight_absorbed_by_an_opaque_piece_percent": 50, "daylight_through_a_10_nm_film_percent": 21, "width_of_hyperbolic_range_eV": 0.0, "absorption_of_a_small_sphere_in_water_um2_per_um3": {"400 to 700 nm": 12, "700 to 1350 nm": 4.9}, "mean_interband_ε2_from_800_to_2500_nm": 21}, "structure": {"cell": {"a": 4.262, "c": 8.183}, "sites": [["Zr", "1a", 0, 0, 0], ["Zr", "1b", "1/3", "2/3", 0.4822], ["Cu", "1a", 0, 0, 0.3307], ["Cu", "1a", 0, 0, 0.6468], ["Cu", "1b", "1/3", "2/3", 0.1572], ["Au", "1b", "1/3", "2/3", 0.8291], ["Al", "1c", "2/3", "1/3", 0.2468], ["Al", "1c", "2/3", "1/3", 0.7149]], "relaxed_in": "r²SCAN", "starting_structure": "a calculated one from the Open Quantum Materials Database"}, "ground_state": {"method": "r²SCAN", "program": "dft", "energy_above_hull_meV_per_atom": 33, "magnetic_order": "none"}, "notes_on_the_results": {"notes": ["The free electrons' plasma energy is 3.34 eV (3.5 across c and 3.1 along c). The plasmon is given for light polarised across c, where the crystal conducts best. That polarisation's ε₁ first rises through zero at 0.68 eV, but with an ε₂ of 22 that is too damped to count as a plasmon. The lowest zero that is sharp, or has little loss, is the plasmon at 14.41 eV.", "Up to 8 eV, the mean ε₂ of the transitions between bands has a local peak of 22 at 2.1 eV. For light polarised across c, the ε₂ of the transitions between bands is already over 1 at 0.3 eV, the lowest energy that is looked at, so no onset is given. A clear window, in which it stays under 1 just above the plasmon, is looked for only where the plasmon lies under 5 eV.", "The absorption of a small sphere of it in water has no strong, clear peak between 0.5 and 5 eV, but rises to 50 μm² per μm³ by 5 eV. The sphere's plasmon needs ε₁ near −3.5 and a small ε₂.", "From 2.77 eV to 5.14 eV, ε₁ is negative for one polarisation and positive for another, and that is the widest of several such stretches. But to count as hyperbolic it has to be larger in size than ε₂ in both, and no such range is 0.05 eV wide. Within that stretch it comes nearest at 3.38 eV, where ε is 3.6 + 15i across c and −4.1 + 17i along c."]}, "run_times": {"this_property": ["r²SCAN single point with independent-particle optics (8 atoms, 576 k-points, 104 bands, k·p interpolation between the k-points): 84 s on 4 vCPUs (AMD EPYC)."]}}